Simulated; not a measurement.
{"formula": "Sm5Si3C", "space_group": "P6_3/mcm", "property": "electric field gradients and quadrupole couplings", "method": {"name": "r²SCAN", "program": "our DFT code", "known_error": "In our tests on 74 crystals, 83 quadrupole couplings of various elements lay typically 10% from the measured ones, and within 25% four times in five, though small ones can be far off."}, "notes": ["The gradients are for atoms at rest. Vzz is the tensor's principal value of largest size. A site's number counts its element's sites in the structure's order.", "In our tests on five metals of lanthanides with 4f in the core, each relaxed in both codes, our DFT code's and VASP's gradients at atoms other than the lanthanide and Pt differed by up to a quarter, and small ones and their asymmetries by more.", "The remaining notes are on the crystal's structure and ground state.", "Sm is calculated as trivalent, with its 4f electrons held in the core, so their moment and levels are left out. Its PAW file is pslibrary's, regenerated with an added f projector that was set by agreement with VASP."], "caution": "Some of these results are doubtful; see the notes after them.", "structure": {"cell": {"a": 8.644, "c": 6.661}, "sites": [["Sm", "4d", "1/3", "2/3", 0], ["Sm", "6g", 0.2223, 0, 0.25], ["Si", "6g", 0.5883, 0, 0.25], ["C", "2b", 0, 0, 0]], "relaxed_in": "r²SCAN", "starting_structure": "a calculated one from the Materials Project"}, "values": {"sites": {"Sm1": {"Vzz_1e21_V_per_m2": null}, "Sm2": {"Vzz_1e21_V_per_m2": null}, "Si": {"Vzz_1e21_V_per_m2": 4.01, "asymmetry": 0.18}, "C": {"Vzz_1e21_V_per_m2": -1.26, "asymmetry": 0.0, "Vzz_axis": "along c"}}}, "ground_state": {"method": "r²SCAN", "program": "our DFT code", "energy_above_hull_meV_per_atom": 65, "magnetic_order_without_4f_moments": "none"}, "notes_on_the_results": {"notes": ["In 10²¹ V/m², Vzz comes out as −0.34 (asymmetry 0.00) at Sm1 and −12.6 (asymmetry 0.09) at Sm2. That isn't given as a value, since the 4f electrons are frozen as a round shell, which leaves out their own gradient.", "By Löwdin's projections, C's p orbital along the axis of Vzz holds 1.15 electrons, and the two across it 1.09 each on average. These counts move charge from anions to cations, so they compare only between sites with like neighbours, and to about 0.03 electron. In our tests an imbalance of under 0.2 electron followed the gradient poorly.", "At Si, a coarser mesh of k-points may change the gradient by up to a quarter, or by 0.04 × 10²¹ V/m² where it is small."]}, "run_times": {"this_property": ["Our DFT code, r²SCAN single point with electric field gradients, 2 runs (18 atoms): 10 s (288 k-points) and 12 s (640 k-points) on 16 vCPUs (AMD EPYC).", "Our DFT code, r²SCAN single point (18 atoms, 288 k-points): 15 s on 16 vCPUs (AMD EPYC).", "Together these used 9.9 vCPU-minutes."]}}